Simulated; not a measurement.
{"material": "amorphous SiO₂/largely crystalline HfO₂ with an oxide layer of 50% Be and 50% V", "family": "dipole layers between amorphous silica and largely crystalline hafnia", "design": {"dopant": "V", "codopant": "Be", "share": 50}, "added_cations_1e14_per_cm2": {"Be": 3.63, "V": 3.63}, "method": "Learned potentials made this structure. NEP89 quenched the two films, and PET-MAD relaxed them, and then, with every mass set to 25 u, melted the middle of the stack at 5000 K, held it at 3200 K for 4.5 ps, cooled it to 1400 K in 9 ps and then to 100 K, and relaxed it. r²SCAN at 500 eV (PAW, Γ point, dipole correction) then relaxed it for up to 12 steps, towards 0.12 eV/Å. Atoms tagged 0 stayed where the potentials put them, and those tagged 2 moved as one body. The undoped stacks' and crystalline oxides' values were calculated beforehand in the DFT code, with the same PAW files. A threshold shift is the vacuum step of a blank, which is the same stack with a layer of HfO₂, less this stack's.", "check_against_measurements": "This method missed its check: for six elements, differences between mean shifts were 0.32 V off, where 0.25 was allowed and predicting no change gives 0.44. That supports a large change's direction, and not its size. The other quantities are unchecked. No measured shift was compared for Be. No measured shift was compared for V.", "limits": "There is no silicon channel, gate metal or fixed charge, and the layer was put at the interface by hand. The potentials have no explicit long-range electrostatics. PET-MAD's energies favour large dipoles more than r²SCAN's do, so it probably exaggerates differences between layers. The slab's free faces can set its gap. The melt's height is fixed by an assumed volume for each oxide, which the added thickness mostly repeats.", "note": "This is one small glass. Its step scatters from glass to glass by 0.6 to 1.2 V, depending on the layer, so only the mean of many is a prediction. A state's shares are as the DFT code divides it among the atoms, and another division would give other shares.", "zero_of_the_shifts": "The blank only adds HfO₂ to HfO₂, which should shift nothing, yet its vacuum step lies 0.26 ± 0.05 V from that of the stack with no layer, for an unknown cause. So the zero of these shifts is unsure by about that much, and those from the blank were mostly more negative than the measured ones.", "threshold_shift_of_all_cells_V": {"mean": 0.004, "standard_error": 0.084, "cells": 123, "mean_from_the_stack_with_no_layer": 0.261}, "r2SCAN": {"vacuum_step_hafnia_less_silica_eV": -1.962, "slab_gap_eV": 3.133, "highest_filled_state_shares": {"O": 0.95, "Si": 0.01, "Hf": 0.03, "V": 0.01, "Be": 0.01}, "lowest_empty_state_shares": {"O": 0.26, "Si": 0.0, "Hf": 0.04, "V": 0.69, "Be": 0.01}, "threshold_shift_V": 0.121, "largest_force_left_eV_per_angstrom": 0.081, "dopants": {"Be": {"effective_coordination_number": 3.22, "oxygen_bond_angstrom": 1.566, "share_of_its_oxygens_on_Si": 0.09, "share_of_its_oxygens_on_Hf": 0.73}, "V": {"effective_coordination_number": 3.75, "oxygen_bond_angstrom": 1.699, "share_of_its_oxygens_on_Si": 0.19, "share_of_its_oxygens_on_Hf": 0.56}}, "Si_O_Si_bridges": 43, "oxygens_on_one_Si": 10, "O_O_bonds": 0}, "structure_from_the_learned_potentials": {"cell_angstrom": [10.5, 10.5, 29.0], "elements": "O Si O Si O O Si Si O Si O Si O O O O Si O O O O Si Si O O O Si O O O O O Si O O O O Si O O O O Si O O Si Si Si O O O Si O O Si O O O O O O Si Si O O O O O Si Si Si Si O Hf O O Hf O O O Hf Hf O O O Hf O Hf O Hf O O Hf O O O O Hf O O O O O Hf Hf O O Hf Hf O O Hf Hf O Hf O O Hf O O O O O O O O Hf O Hf O Hf O O O O O O Hf O O O Hf Hf Hf O O V O O V Be O O Be O Be O O O O O V O O V Be", "tags": "0011100001111100010101111001100101010111011010111111001101100000000000111122222221121211112122221211111121212222222221211112222111221212111121111111111111111111111111", "positions_angstrom": [[10.264, 2.8, 5.458], [2.263, 7.018, 7.002], [5.041, 5.203, 12.243], [5.794, 1.896, 11.487], [6.138, 5.821, 9.902], [3.798, 2.827, 8.247], [10.419, 5.594, 7.498], [8.931, 3.667, 5.967], [3.517, 6.931, 5.999], [4.176, 4.14, 18.845], [5.485, 2.962, 10.302], [3.967, 3.186, 9.766], [8.439, 4.426, 11.943], [6.235, 8.568, 10.717], [2.628, 7.058, 8.583], [5.298, 7.05, 7.823], [6.586, 6.3, 8.415], [10.193, 10.43, 13.439], [7.691, 7.498, 8.48], [8.762, 5.441, 15.114], [1.378, 5.684, 6.819], [0.356, 0.932, 12.407], [6.595, 8.327, 12.32], [8.991, 2.62, 9.946], [0.42, 0.346, 10.898], [4.754, 1.205, 6.306], [3.985, 2.627, 6.643], [9.501, 8.97, 9.839], [1.898, 1.265, 12.821], [5.816, 10.239, 8.277], [1.142, 0.468, 6.088], [1.56, 3.907, 16.449], [9.658, 3.0, 8.528], [4.607, 2.02, 12.623], [2.437, 2.69, 6.095], [2.586, 3.756, 12.782], [10.167, 6.987, 8.274], [8.688, 6.02, 11.973], [3.704, 4.752, 9.951], [5.611, 0.467, 10.811], [7.506, 3.908, 5.181], [3.89, 9.254, 9.759], [5.434, 9.719, 9.839], [3.308, 9.922, 7.398], [9.96, 2.302, 12.345], [5.055, 7.336, 6.236], [0.516, 9.56, 9.963], [9.077, 7.519, 9.31], [9.045, 6.442, 10.48], [7.313, 2.113, 11.985], [1.541, 8.434, 10.549], [4.74, 5.723, 10.731], [1.452, 8.335, 6.494], [1.031, 9.946, 8.495], [2.956, 7.942, 9.923], [2.94, 2.292, 10.64], [5.306, 8.948, 6.012], [3.826, 7.037, 10.928], [7.418, 6.908, 12.448], [5.923, 6.235, 5.37], [10.247, 4.506, 8.68], [1.723, 9.815, 7.073], [6.281, 4.722, 5.942], [6.855, 5.044, 7.431], [4.933, 3.802, 6.014], [8.547, 2.899, 7.35], [9.44, 5.187, 6.277], [0.447, 2.175, 7.943], [0.943, 2.064, 6.373], [4.836, 10.209, 6.971], [3.017, 2.269, 12.27], [8.686, 2.881, 11.537], [2.515, 0.146, 17.984], [8.556, 9.879, 14.404], [0.669, 6.45, 23.756], [0.664, 8.892, 23.818], [9.418, 2.504, 23.395], [2.415, 6.499, 21.797], [4.164, 6.449, 23.754], [2.416, 1.252, 21.813], [2.415, 7.745, 23.386], [6.152, 7.082, 19.624], [6.303, 5.801, 18.214], [9.415, 9.224, 22.004], [4.269, 9.869, 16.265], [5.918, 2.504, 23.395], [5.55, 3.278, 19.071], [6.189, 1.448, 19.723], [9.185, 0.428, 17.779], [2.286, 6.804, 19.713], [5.912, 6.503, 21.797], [0.727, 5.248, 20.166], [0.668, 5.087, 22.279], [2.416, 3.97, 21.998], [7.667, 8.892, 23.819], [0.666, 3.649, 23.814], [8.557, 1.27, 15.275], [9.416, 7.748, 23.388], [7.678, 0.121, 20.24], [1.939, 5.869, 18.002], [2.816, 6.27, 13.866], [4.104, 4.432, 14.914], [4.051, 5.284, 20.04], [9.48, 6.773, 19.771], [4.166, 10.339, 22.296], [1.862, 9.714, 15.124], [9.419, 6.5, 21.801], [0.638, 4.24, 18.238], [7.667, 10.34, 22.298], [5.918, 3.975, 22.0], [7.667, 1.207, 23.772], [2.416, 2.502, 23.396], [0.666, 10.339, 22.296], [9.42, 3.97, 21.996], [7.669, 5.086, 22.277], [0.669, 1.205, 23.772], [4.164, 8.89, 23.816], [9.416, 1.077, 19.702], [4.167, 1.204, 23.771], [6.882, 4.157, 16.545], [9.328, 8.155, 15.016], [7.907, 7.938, 19.665], [2.888, 3.14, 18.988], [5.917, 9.228, 22.008], [7.67, 3.649, 23.81], [5.917, 1.256, 21.813], [5.915, 7.746, 23.386], [7.003, 9.43, 15.8], [5.386, 8.109, 15.436], [7.692, 5.37, 20.206], [4.166, 5.086, 22.279], [2.415, 9.225, 22.005], [3.747, 7.364, 16.316], [9.417, 1.251, 21.815], [0.658, 0.104, 20.208], [7.664, 6.452, 23.75], [0.642, 7.856, 19.628], [2.192, 1.323, 19.638], [9.434, 5.437, 18.227], [6.006, 0.366, 18.079], [4.165, 3.647, 23.812], [7.696, 4.254, 18.38], [2.748, 5.71, 16.05], [4.326, 9.606, 18.347], [0.692, 1.454, 16.18], [7.555, 9.542, 12.788], [3.698, 4.968, 13.406], [3.007, 1.74, 15.417], [5.419, 8.248, 13.445], [9.905, 6.592, 14.668], [5.685, 5.262, 16.837], [4.191, 0.411, 20.026], [0.46, 2.453, 19.274], [7.32, 5.25, 15.543], [5.952, 8.428, 17.9], [6.735, 9.675, 17.296], [6.172, 6.29, 15.619], [4.005, 7.992, 19.556], [9.983, 6.365, 12.915], [9.367, 3.179, 17.285], [0.824, 6.357, 15.506], [2.694, 0.176, 16.056], [7.948, 2.535, 19.476], [4.227, 4.775, 17.352], [9.551, 1.615, 16.582], [1.786, 2.553, 15.843]]}, "structure_after_r2SCAN": {"cell_angstrom": [10.5, 10.5, 29.0], "elements": "O Si O Si O O Si Si O Si O Si O O O O Si O O O O Si Si O O O Si O O O O O Si O O O O Si O O O O Si O O Si Si Si O O O Si O O Si O O O O O O Si Si O O O O O Si Si Si Si O Hf O O Hf O O O Hf Hf O O O Hf O Hf O Hf O O Hf O O O O Hf O O O O O Hf Hf O O Hf Hf O O Hf Hf O Hf O O Hf O O O O O O O O Hf O Hf O Hf O O O O O O Hf O O O Hf Hf Hf O O V O O V Be O O Be O Be O O O O O V O O V Be", "tags": "0011100001111100010101111001100101010111011010111111001101100000000000111122222221121211112122221211111121212222222221211112222111221212111121111111111111111111111111", "positions_angstrom": [[10.264, 2.8, 5.458], [2.263, 7.018, 7.002], [5.09, 5.191, 12.239], [5.871, 1.879, 11.479], [6.144, 5.816, 9.9], [3.798, 2.827, 8.247], [10.419, 5.594, 7.498], [8.931, 3.667, 5.967], [3.517, 6.931, 5.999], [4.411, 4.292, 18.916], [5.527, 2.939, 10.296], [4.004, 3.163, 9.767], [8.552, 4.433, 11.978], [6.282, 8.552, 10.741], [2.628, 7.058, 8.583], [5.298, 7.05, 7.823], [6.586, 6.3, 8.415], [10.287, 10.42, 13.447], [7.691, 7.498, 8.48], [8.908, 5.477, 15.129], [1.378, 5.684, 6.819], [0.432, 0.922, 12.4], [6.667, 8.322, 12.339], [9.02, 2.621, 9.959], [0.461, 0.342, 10.894], [4.754, 1.205, 6.306], [3.985, 2.627, 6.643], [9.515, 8.97, 9.845], [1.979, 1.216, 12.826], [5.816, 10.239, 8.277], [1.142, 0.468, 6.088], [1.786, 3.958, 16.541], [9.658, 3.0, 8.528], [4.688, 1.962, 12.624], [2.437, 2.69, 6.095], [2.689, 3.701, 12.842], [10.167, 6.987, 8.274], [8.759, 6.032, 11.986], [3.722, 4.724, 9.974], [5.715, 0.448, 10.804], [7.506, 3.908, 5.181], [3.935, 9.234, 9.774], [5.48, 9.7, 9.843], [3.308, 9.922, 7.398], [10.036, 2.292, 12.35], [5.055, 7.336, 6.236], [0.533, 9.551, 9.963], [9.081, 7.523, 9.308], [9.064, 6.448, 10.481], [7.375, 2.135, 12.001], [1.564, 8.433, 10.55], [4.752, 5.712, 10.732], [1.452, 8.335, 6.494], [1.031, 9.946, 8.495], [2.976, 7.934, 9.923], [3.002, 2.26, 10.659], [5.306, 8.948, 6.012], [3.83, 7.016, 10.933], [7.475, 6.894, 12.472], [5.923, 6.235, 5.37], [10.247, 4.506, 8.68], [1.723, 9.815, 7.073], [6.281, 4.722, 5.942], [6.855, 5.044, 7.431], [4.933, 3.802, 6.014], [8.547, 2.899, 7.35], [9.44, 5.187, 6.277], [0.447, 2.175, 7.943], [0.943, 2.064, 6.373], [4.836, 10.209, 6.971], [3.099, 2.224, 12.286], [8.759, 2.886, 11.553], [2.736, 0.321, 18.065], [8.66, 9.903, 14.423], [0.922, 6.646, 23.827], [0.917, 9.088, 23.888], [9.672, 2.7, 23.466], [2.668, 6.695, 21.868], [4.418, 6.645, 23.825], [2.669, 1.447, 21.884], [2.668, 7.941, 23.457], [6.348, 7.222, 19.665], [6.548, 5.935, 18.273], [9.668, 9.42, 22.075], [4.438, 9.942, 16.35], [6.171, 2.7, 23.466], [5.772, 3.416, 19.153], [6.432, 1.584, 19.78], [9.434, 0.535, 17.866], [2.488, 6.942, 19.76], [6.166, 6.699, 21.868], [0.968, 5.408, 20.237], [0.921, 5.282, 22.35], [2.669, 4.165, 22.069], [7.92, 9.088, 23.89], [0.92, 3.844, 23.885], [8.742, 1.29, 15.345], [9.669, 7.943, 23.459], [7.925, 0.286, 20.317], [2.141, 6.0, 18.043], [2.892, 6.225, 13.868], [4.248, 4.462, 14.966], [4.318, 5.454, 20.098], [9.685, 6.922, 19.826], [4.419, 10.534, 22.366], [2.02, 9.768, 15.234], [9.672, 6.695, 21.871], [0.864, 4.371, 18.307], [7.92, 10.536, 22.369], [6.171, 4.17, 22.071], [7.921, 1.402, 23.843], [2.67, 2.697, 23.466], [0.919, 10.534, 22.367], [9.673, 4.166, 22.067], [7.923, 5.282, 22.348], [0.923, 1.4, 23.843], [4.417, 9.086, 23.887], [9.662, 1.228, 19.763], [4.421, 1.4, 23.842], [7.069, 4.252, 16.626], [9.454, 8.188, 15.052], [8.107, 8.076, 19.726], [3.108, 3.322, 19.09], [6.17, 9.424, 22.079], [7.923, 3.844, 23.881], [6.17, 1.451, 21.884], [6.169, 7.942, 23.457], [7.131, 9.514, 15.829], [5.527, 8.175, 15.464], [7.946, 5.513, 20.273], [4.419, 5.281, 22.35], [2.668, 9.42, 22.076], [3.888, 7.429, 16.283], [9.67, 1.446, 21.885], [0.91, 0.276, 20.287], [7.918, 6.647, 23.821], [0.858, 7.998, 19.684], [2.435, 1.496, 19.723], [9.663, 5.56, 18.293], [6.24, 0.482, 18.141], [4.419, 3.843, 23.882], [7.929, 4.384, 18.439], [2.911, 5.77, 16.071], [4.536, 9.77, 18.427], [0.893, 1.52, 16.217], [7.644, 9.523, 12.824], [3.798, 4.929, 13.44], [3.183, 1.793, 15.422], [5.496, 8.258, 13.474], [10.041, 6.629, 14.674], [5.897, 5.375, 16.917], [4.433, 0.576, 20.107], [0.696, 2.606, 19.358], [7.47, 5.31, 15.581], [6.125, 8.542, 17.959], [6.889, 9.773, 17.321], [6.344, 6.37, 15.673], [4.196, 8.146, 19.616], [10.058, 6.419, 12.918], [9.587, 3.264, 17.327], [0.957, 6.373, 15.523], [2.862, 0.261, 16.126], [8.178, 2.674, 19.536], [4.444, 4.912, 17.42], [9.749, 1.692, 16.627], [1.982, 2.616, 15.898]]}, "run_times": ["melt and quench of 2 cells with the learned potential PET-MAD, 64 runs (166 atoms): 1,975 to 5,824 s each on 4 vCPUs (AMD EPYC, Intel Xeon).", "r²SCAN relaxation, 127 runs (166 atoms): 112 to 1,187 s each on 16 vCPUs (AMD EPYC, Intel Xeon).", "HSE06 single point, 4 runs (166 atoms): 580 to 856 s each on 16 vCPUs (AMD EPYC, Intel Xeon)."]}